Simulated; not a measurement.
{"formula": "YCo4Ga8", "space_group": "I4/mmm", "property": "a calculation that gave no result", "of": {"calculation": "magnetocrystalline anisotropy", "settings": {"functional": "r2SCAN", "self-consistent": false}}, "method": {"name": "magnetocrystalline anisotropy, for the crystal as relaxed in r²SCAN", "program": "dft"}, "notes": ["The remaining notes are on the crystal's structure and ground state.", "r²SCAN puts the magnetic metals Cr, Fe and Co too low in energy beside many of their compounds, so one that has been made can seem unstable, most of all where that element is among its competing phases.", "r²SCAN can give a metal moments that are too large, or that the real one lacks, and can choose the wrong order."], "caution": "The crystal's structure or ground state is in some doubt; see the notes after the results.", "structure": {"cell": {"a": 8.541, "c": 5.06}, "sites": [["Y", "2a", 0, 0, 0], ["Co", "8f", 0.25, 0.25, 0.25], ["Ga", "8i", 0.343, 0, 0], ["Ga", "8j", 0.2784, 0.5, 0]], "relaxed_in": "r²SCAN", "starting_structure": "a calculated one from the Alexandria database"}, "ground_state": {"method": "r²SCAN", "program": "dft", "energy_above_hull_meV_per_atom": 43, "magnetic_order": "antiferromagnetic", "kind_of_order_is_decided_in_this_method": false}, "notes_on_the_results": {"notes": ["The anisotropy is not settled, since the spins' response to spin–orbit coupling comes out unstable. An unstable response may be the method's fault, or the calculated collinear order may be no minimum.", "The remaining notes are on the crystal's structure and ground state.", "The magnetic order is undecided, since the lowest states are too close to rank with confidence.", "In its magnetic order, a distortion strains the crystal by up to 0.4% and shifts atoms by up to 0.02 Å, which is averaged out in the structure that is given."]}, "run_times": {"this_calculation": ["r²SCAN single point with force-theorem magnetic anisotropy, stopped by an error, 3 runs (26 atoms, 108 k-points, spin-polarised): 2.1 to 4.3 min each on 16 vCPUs (AMD EPYC), summing to 9.9 min."]}}